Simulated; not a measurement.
{"step": "SiH3Br* → SiH3* + Br*", "face": "ScSi(010)", "about": "Part of a network of reactions for the thermal atomic layer deposition of ScSi on itself. The slab was cut from the crystal at rev-vdW-DF2's lattice (a = 3.975, b = 9.870, c = 3.658 Å), and is 7.6 Å thick, with its lowest 50% of atoms held and Sc and Si outermost. In rev-vdW-DF2 it had the lowest surface energy of 26 endings of 9 low-index faces that aren't polar, each in its smallest cell, at chemical potentials midway between those of the film's equilibria with its two neighbouring solids. In rev-vdW-DF2's tests of this slab with Cl, CO and an adatom, a finer k-mesh than the energies' moved an energy of adsorption by up to 0.01 eV (0.6%), a wider cell (where the site was the same) by 0.007 eV (0.3%), and more held layers by 0.02 eV (1.1%), where the percentages are of those energies' mean size. Its low work function can bring the program's warning of density in the vacuum, but 7.5 Å more vacuum moved the energies of HN(CH₃)₂, CH₃ and Br by at most 0.001 eV (0.1% of their binding).", "method": "Plane-wave PAW DFT in our DFT code. rev-vdW-DF2 made the structures and vibrations, from starts that learned potentials proposed, and r²SCAN+rVV10, optB88-vdW and RPBE are single points on those structures. optB88-vdW is close kin to rev-vdW-DF2, so their agreement shows little, and RPBE has no dispersion, so it binds large fragments too weakly. A star marks what is adsorbed. Each fragment is alone in its cell on a clean face, where a film that grows is crowded and rough. Energies are electronic, with no zero-point energy unless they say so. The slab is Sc32Si32, with its lowest 32 atoms held, in a cell of 1.16 nm² by 25 Å, with a dipole correction. Its k-mesh is 2×2 shifted for structures and 3×3 for energies, which are extrapolated from a Gaussian smearing of 0.2 eV. Each energy had a search for lower electronic states. rev-vdW-DF2's also tested for a magnet, and the other methods have spin only where it found one. Wavenumbers are with the slab held still, so by the reduced mass the stretch of a bond to one of its atoms is too low, by up to about half where that atom is much the lighter. Reactants and products are each at their lowest found, and apart, from runs that aren't among those timed here. For a metal complex that any cycle doses, a whole silane, H2, O2, O3 and N2O, that is only among the forms in which it lands from the gas. Free molecules and solids were relaxed in rev-vdW-DF2 too, in cells and meshes of their own, and each method has one cutoff for them and the slab. Atoms count as bonded within 1.22 times the sum of their covalent radii plus 0.1 Å, and hollows of different stacking aren't told apart.", "search": "The learned potential PET-MAD began 18 scans and 40 guesses with the bonds half made, and refined the lowest, which it also tried at 24 other places. Another learned potential climbed from 32 copies of the lowest tops. DFT tried 3 of the lowest paths, and a lower one may exist. Moves between sites and conformers are taken to be faster than the step. One calculator jumped between all these structures, which is the likely cause of any warning on its trajectory's energy.", "known_errors": ["Against 15 barriers of small molecules on Ru, Rh, Ir and NiAl, derived from measurements (three are those of functionals that match molecular beams, one of them RPBE), the mean absolute error was 0.41 eV (46% of the mean size) in rev-vdW-DF2, 0.50 (55%) in r²SCAN+rVV10, 0.35 (39%) in optB88-vdW and 0.16 (18%) in RPBE. On average rev-vdW-DF2 put the 7 from the gas 0.56 eV (77%) too low, the 5 splittings on the surface 0.29 eV (31%) too low and the 3 recombinations 0.28 eV (22%) too high. In rev-vdW-DF2, 29 differences between them of over 0.2 eV (0.87 on average) were 58% off, and 86% had the right sign. So rev-vdW-DF2 missed our pass mark (0.2 eV and 25%, with differences under 50% off and 85% right in sign). RPBE met it. Trends between faces are barely tested. No measured case had a halogen, a precursor or a large ligand, or was on Mo or a silicide.", "A random 162 steps were searched again on PET-MAD alone, about three times as hard and from another seed. In rev-vdW-DF2 its top was over 0.1 eV lower (about 14% of a typical barrier) in 24, and that much higher in 11. Only 10 of the lower ones were converged saddles that lead to the products, and those were at most 0.5 eV lower.", "As a test of the program alone, VASP made r²SCAN+rVV10 single points on the same structures for 1099 steps of smaller fragments without spin. Its barriers differed from our DFT code's by a mean 0.004 eV (0.6% of their mean size), and by at most 0.03."], "outcome": "The top is a saddle that was converged on DFT's forces, with a negative curvature along its mode. DFT relaxations from its two sides gave the structures before and after it. Those could stop at 0.05 eV/Å, so either may be a shelf and no true minimum. The saddle's mode hardly changes the reacting Si–Br distance, so it's mainly another motion, such as a turn, a slide or an approach to the slab.", "top_above_the_reactants_eV": {"rev-vdW-DF2": 0.01, "r²SCAN+rVV10": 0.02, "optB88-vdW": 0.01, "RPBE": 0.03, "range": "0.02 eV, of values near zero (0.01 eV without RPBE)"}, "top_above_the_free_molecule_eV": {"rev-vdW-DF2": -1.7, "r²SCAN+rVV10": -1.75, "optB88-vdW": -1.73, "RPBE": -0.91, "range": "0.84 eV, 55% of their mean size (0.05 eV without RPBE)", "signs": "agree"}, "reaction_energy_eV": {"rev-vdW-DF2": -1.2, "r²SCAN+rVV10": -1.32, "optB88-vdW": -1.29, "RPBE": -1.4, "range": "0.20 eV, 15% of their mean size (0.12 eV without RPBE)", "signs": "agree"}, "rates": {"about": "By transition-state theory, at kT/h over the highest in free energy of the top and the two sides, with no tunnelling, diffusion or count of equivalent paths. Where two fragments meet, a constant is per site, and is to be multiplied by both coverages. The adsorbate's atoms vibrate harmonically on a rigid slab, with imaginary modes and those under 50 cm⁻¹ raised to that, which understates the entropy of what is loosely bound.", "°C": [200, 300, 400], "forward": {"rev-vdW-DF2_zero_point_change_to_the_top_eV": 0.0, "rev-vdW-DF2_prefactor_over_the_top_at_300_°C_per_s": "2.0e+12", "log10_rate_constant_per_s": {"rev-vdW-DF2": [12.1, 12.2, 12.2], "r²SCAN+rVV10": [12.1, 12.1, 12.2], "optB88-vdW": [12.1, 12.2, 12.2], "RPBE": [11.9, 12.0, 12.0], "range": [0.2, 0.2, 0.2], "range_without_RPBE": [0.0, 0.1, 0.0]}}, "backward": {"rev-vdW-DF2_zero_point_change_to_the_top_eV": -0.03, "rev-vdW-DF2_prefactor_over_the_top_at_300_°C_per_s": "4.3e+11", "log10_rate_constant_per_s": {"rev-vdW-DF2": [-0.9, 1.3, 2.8], "r²SCAN+rVV10": [-2.2, 0.2, 1.9], "optB88-vdW": [-1.9, 0.4, 2.1], "RPBE": [-3.2, -0.7, 1.1], "range": [2.3, 2.0, 1.7], "range_without_RPBE": [1.3, 1.1, 0.9]}}, "from_the_gas": {"about": "Of an ideal gas that is trapped at every collision, and then either leaves or takes this step, on 15 sites a nm².", "collisions_per_site_and_s_at_10_Pa": [7700.0, 7000.0, 6400.0], "log10_chance_per_collision": {"rev-vdW-DF2": [0.0, 0.0, 0.0], "r²SCAN+rVV10": [0.0, 0.0, 0.0], "optB88-vdW": [0.0, 0.0, 0.0], "RPBE": [0.0, 0.0, 0.0], "range": [0.0, 0.0, 0.0], "range_without_RPBE": [0.0, 0.0, 0.0]}}}, "in_rev-vdW-DF2": {"apart": {"SiH3Br*": "Si to 2 Sc and 1 Si; H to 1 Sc (×2); Br to 1 Sc", "Br*": "Br to 2 Sc", "SiH3*": "Si to 2 Sc; H to 1 Sc"}, "along_the_path": {"before": {"eV_against_the_top_on_the_structures_mesh": -0.01, "parting_Si1–Br5_Å": 2.52, "bonded": "Si to 2 Sc and 1 Si; H to 1 Sc (×2); Br to 1 Sc"}, "top": {"eV_against_the_top_on_the_structures_mesh": 0.0, "parting_Si1–Br5_Å": 2.57, "bonded": "Si to 2 Sc and 1 Si; H to 1 Sc (×2); Br to 1 Sc"}, "after": {"eV_against_the_top_on_the_structures_mesh": -0.48, "parting_Si1–Br5_Å": 4.68, "bonded": "Si to 2 Sc and 1 Si; H to 1 Sc (×2); Br to 2 Sc"}}, "at_the_top": {"bonds_to_the_slab_Å": {"Si1–Sc(s)": [2.73, 2.77], "Si1–Si(s)": [2.81], "H3–Sc(s)": [2.0], "H4–Sc(s)": [2.01], "Br5–Sc(s)": [2.87]}, "own_bonds_Å": {"Si1–H2": 1.51, "Si1–H3": 1.65, "Si1–H4": 1.7, "Si1–Br5": 2.57}, "bader_charge_e": -1.22, "bader_charges_e": {"Si1": 1.43, "H2": -0.65, "H3": -0.67, "H4": -0.64, "Br5": -0.69}, "work_function_eV": {"clean": 2.93, "with_it": 3.7}, "d_band_centre_of_the_bonded_atoms_when_clean_eV": 1.38, "largest_move_of_a_slab_atom_Å": 0.2, "wavenumbers_cm-1": "11 49 96 153 157 235 396 551 582 744 1105 1180 1213 1355 2044", "structure_Å": "Si1 0.00 0.00 1.96; H2 -0.33 -0.18 3.42; H3 1.11 -1.22 1.98; H4 -0.86 1.46 1.74; Br5 1.96 1.56 2.52; Si(s) 0.79 0.83 -0.61; Sc(s) -1.83 0.82 0.10; Sc(s) 0.93 -1.81 0.08; Sc(s) 3.40 0.88 0.13"}}, "doubts": ["Some of these results are doubtful; see the notes after them."], "notes_on_the_results": {"doubts": ["On a rigid slab the saddle has no imaginary mode, so its lowest one is left out of the rates.", "On PET-MAD the molecule broke as it landed in 32 of 40 tries, so it probably also has a faster way to split than this one."]}, "run_times": ["a search for a fragment's poses with the learned potential PET-MAD (69 atoms): 311 s on 16 vCPUs (AMD EPYC).", "a search for a step's saddles with the learned potential PET-MAD (69 atoms): 709 s on 16 vCPUs (Intel Xeon).", "rev-vdW-DF2 search for a saddle and its ends in our DFT code, with the learned potential PET-MAD choosing the steps, 2 runs (69 atoms): 1,225 to 1,586 s each on 16 vCPUs (AMD EPYC, Intel Xeon).", "rev-vdW-DF2 relaxation of a slab in our DFT code (64 atoms): 66 s on 16 vCPUs (Intel Xeon).", "rev-vdW-DF2 single point on a slab in our DFT code, with a search for lower electronic states, 3 runs (64 to 69 atoms): 26 to 242 s each on 16 vCPUs (AMD EPYC, Intel Xeon).", "r²SCAN+rVV10 single point on a slab in our DFT code, with a search for lower electronic states, 2 runs (64 to 69 atoms): 99 to 393 s each on 16 vCPUs (AMD EPYC, Intel Xeon).", "optB88-vdW single point on a slab in our DFT code, with a search for lower electronic states, 2 runs (64 to 69 atoms): 34 to 103 s each on 16 vCPUs (AMD EPYC, Intel Xeon).", "RPBE single point on a slab in our DFT code, with a search for lower electronic states, 2 runs (64 to 69 atoms): 48 to 60 s each on 16 vCPUs (Intel Xeon).", "searches for saddles and their ends with a learned potential, and not DFT (69 atoms): 27 s on one shared H100.", "rev-vdW-DF2 force constants of an adsorbate by finite differences in our DFT code (69 atoms): 391 s on 16 vCPUs (Intel Xeon)."]}